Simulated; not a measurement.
{"formula": "Sr2Pd6GaP", "space_group": "R-3m", "property": "plasma frequency and Fermi velocity", "method": {"name": "r²SCAN", "program": "The DFT code and BoltzTraP2 26.3.1", "known_error": "In our tests on 28 metals, its plasma frequencies missed the measured ones by 13% in the median and were mostly too high, most of all in the magnets Fe and FeSn, at 1.7 and 2.6 times the measured."}, "notes": ["BoltzTraP2 interpolated the bands from 6644 irreducible k-points. The sums over the Fermi surface are at 300 K, without spin–orbit coupling. The plasma frequency is Drude's, unscreened. All electrons are taken to have one mean free path λ, which isn't calculated. Correlations that make electrons heavier are left out."], "caution": "Some of these results are doubtful; see the notes after them.", "structure": {"cell": {"a": 6.385, "c": 17.276}, "sites": [["Sr", "6c", 0, 0, 0.2783], ["Pd", "18h", 0.1431, 0.8569, 0.1114], ["Ga", "3a", 0, 0, 0], ["P", "3b", 0, 0, 0.5]], "relaxed_in": "r²SCAN", "starting_structure": "a calculated one from the Alexandria database"}, "values": {"plasma_frequency_eV": 0.78, "rms_fermi_velocity_1e5_m_per_s": 3.16, "resistivity_times_mean_free_path_1e-16_ohm_m2": 332, "lowest_plasma_frequency_eV": 0.73, "highest_plasma_frequency_eV": 0.8, "resistivity_times_mean_free_path_along_best_axis_1e-16_ohm_m2": 310, "resistivity_times_mean_free_path_along_worst_axis_1e-16_ohm_m2": 388}, "ground_state": {"method": "r²SCAN", "program": "dft", "energy_above_hull_meV_per_atom": 38, "magnetic_order": "none"}, "notes_on_the_results": {"notes": ["The plasma frequency is 0.80 eV in the ab plane and 0.73 along c, with a root mean square of 0.78. On their own k-mesh, these sums have 0.047 states per eV and atom at the Fermi level.", "The resistivity times λ is 310 × 10⁻¹⁶ Ω m² in the ab plane and 388 along c, with a harmonic mean of 332.", "In this method it has few carriers, whose number rests on a slight overlap of the bands, so these figures are only rough.", "The remaining notes are on the crystal's structure and ground state.", "The ground state's bands, in r²SCAN, touch or overlap only slightly, and that functional can close a real gap."]}, "run_times": {"this_property": ["r²SCAN single point with band energies (10 atoms, 6×6×6 k-mesh, bands at 49 k-points): 23 s on 4 vCPUs (AMD EPYC).", "r²SCAN single point with band energies, 16 runs (10 atoms, 6×6×6 k-mesh): from 9 s (bands at 320 k-points) to 34 s (bands at 1,107 k-points) on 16 vCPUs, summing to 6.1 min.", "BoltzTraP2, band interpolation and Boltzmann transport, 5 runs (10 atoms, 4 bands): from 3 s (49 irreducible k-points) to 26 s (2,255 irreducible k-points) on 4 vCPUs (Intel Xeon), summing to 41 s.", "BoltzTraP2, band interpolation and Boltzmann transport (10 atoms, 4 bands, 6,644 irreducible k-points): 2.6 min on 32 vCPUs (Intel Xeon).", "Together these used 3.1 vCPU-hours."]}}